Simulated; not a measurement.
{"step": "CH3CCHC(CH2)O* → CH3CCHCCH2* + O*", "face": "θ-CuAl₂(001)", "about": "Part of a network of reactions for the thermal atomic layer deposition of CuAl2 on itself. The slab was cut from the crystal at rev-vdW-DF2's lattice (a = 6.044, c = 4.870 Å), and is 7.1 Å thick, with its lowest 55% of atoms held and Al outermost. In rev-vdW-DF2 it had the lowest surface energy of 29 endings of 9 low-index faces that aren't polar, each in its smallest cell, at chemical potentials midway between those of the film's equilibria with its two neighbouring solids. In rev-vdW-DF2's tests of this slab with Cl, CO and an adatom, a finer k-mesh than the energies' moved an energy of adsorption by up to 0.07 eV (5.8%), a wider cell (where the site was the same) by 0.02 eV (1.8%), and more held layers by 0.10 eV (8.0%), where the percentages are of those energies' mean size. The film is taken to be this form of the crystal, though it may grow in another, or be amorphous.", "method": "Plane-wave PAW DFT in our DFT code. rev-vdW-DF2 made the structures and vibrations, from starts that learned potentials proposed, and r²SCAN+rVV10, optB88-vdW and RPBE are single points on those structures. optB88-vdW is close kin to rev-vdW-DF2, so their agreement shows little, and RPBE has no dispersion, so it binds large fragments too weakly. A star marks what is adsorbed. Each fragment is alone in its cell on a clean face, where a film that grows is crowded and rough. Energies are electronic, with no zero-point energy unless they say so. The slab is Al64Cu24, with its lowest 48 atoms held, in a cell of 1.46 nm² by 25 Å, with a dipole correction. Its k-mesh is 3×3 for structures and 3×3 for energies, which are extrapolated from a Gaussian smearing of 0.2 eV. Each energy had a search for lower electronic states. rev-vdW-DF2's also tested for a magnet, and the other methods have spin only where it found one. Wavenumbers are with the slab held still, so by the reduced mass the stretch of a bond to one of its atoms is too low, by up to about half where that atom is much the lighter. Reactants and products are each at their lowest found, and apart, from runs that aren't among those timed here. Atoms count as bonded within 1.22 times the sum of their covalent radii plus 0.1 Å, and hollows of different stacking aren't told apart.", "search": "The learned potential PET-MAD began 18 scans and 40 guesses with the bonds half made, and refined the lowest, which it also tried at 24 other places. Another learned potential climbed from 32 copies of the lowest tops. DFT tried 3 of the lowest paths, and a lower one may exist. Moves between sites and conformers are taken to be faster than the step. One calculator jumped between all these structures, which is the likely cause of any warning on its trajectory's energy.", "known_errors": ["Against 15 barriers of small molecules on Ru, Rh, Ir and NiAl, derived from measurements (three are those of functionals that match molecular beams, one of them RPBE), the mean absolute error was 0.41 eV (46% of the mean size) in rev-vdW-DF2, 0.50 (55%) in r²SCAN+rVV10, 0.35 (39%) in optB88-vdW and 0.16 (18%) in RPBE. On average rev-vdW-DF2 put the 7 from the gas 0.56 eV (77%) too low, the 5 splittings on the surface 0.29 eV (31%) too low and the 3 recombinations 0.28 eV (22%) too high. In rev-vdW-DF2, 29 differences between them of over 0.2 eV (0.87 on average) were 58% off, and 86% had the right sign. So rev-vdW-DF2 missed our pass mark (0.2 eV and 25%, with differences under 50% off and 85% right in sign). RPBE met it. Trends between faces are barely tested. No measured case had a halogen, a precursor or a large ligand, or was on Mo or a silicide.", "A random 162 steps were searched again on PET-MAD alone, about three times as hard and from another seed. In rev-vdW-DF2 its top was over 0.1 eV lower (about 14% of a typical barrier) in 24, and that much higher in 11. Only 10 of the lower ones were converged saddles that lead to the products, and those were at most 0.5 eV lower.", "As a test of the program alone, VASP made r²SCAN+rVV10 single points on the same structures for 1099 steps of smaller fragments without spin. Its barriers differed from our DFT code's by a mean 0.004 eV (0.6% of their mean size), and by at most 0.03."], "outcome": "The top is a saddle that was converged on DFT's forces, with a negative curvature along its mode. DFT relaxations from its two sides gave the structures before and after it. Those could stop at 0.05 eV/Å, so either may be a shelf and no true minimum.", "top_above_the_reactants_eV": {"rev-vdW-DF2": 0.99, "r²SCAN+rVV10": 1.04, "optB88-vdW": 0.83, "RPBE": 0.98, "range": "0.21 eV, 22% of their mean size (0.21 eV without RPBE)"}, "reaction_energy_eV": {"rev-vdW-DF2": -1.23, "r²SCAN+rVV10": -1.3, "optB88-vdW": -1.38, "RPBE": -1.34, "range": "0.15 eV, 11% of their mean size (0.15 eV without RPBE)", "signs": "agree"}, "rates": {"about": "By transition-state theory, at kT/h over the highest in free energy of the top and the two sides, with no tunnelling, diffusion or count of equivalent paths. Where two fragments meet, a constant is per site, and is to be multiplied by both coverages. The adsorbate's atoms vibrate harmonically on a rigid slab, with imaginary modes and those under 50 cm⁻¹ raised to that, which understates the entropy of what is loosely bound.", "°C": [200, 300, 400], "forward": {"rev-vdW-DF2_zero_point_change_to_the_top_eV": -0.06, "rev-vdW-DF2_prefactor_over_the_top_at_300_°C_per_s": "4.4e+13", "log10_rate_constant_per_s": {"rev-vdW-DF2": [3.7, 5.5, 6.8], "r²SCAN+rVV10": [3.2, 5.1, 6.4], "optB88-vdW": [5.4, 6.9, 8.0], "RPBE": [3.8, 5.6, 6.9], "range": [2.2, 1.8, 1.6], "range_without_RPBE": [2.2, 1.8, 1.6]}}, "backward": {"rev-vdW-DF2_zero_point_change_to_the_top_eV": -0.01, "rev-vdW-DF2_prefactor_over_the_top_at_300_°C_per_s": "9.4e+12", "log10_rate_constant_per_s": {"rev-vdW-DF2": [-10.6, -6.4, -3.5], "r²SCAN+rVV10": [-11.9, -7.5, -4.4], "optB88-vdW": [-10.5, -6.4, -3.5], "RPBE": [-11.8, -7.4, -4.4], "range": [1.4, 1.1, 0.9], "range_without_RPBE": [1.4, 1.1, 0.9]}}}, "in_rev-vdW-DF2": {"apart": {"CH3CCHC(CH2)O*": "C to 1 Al (×2); O to 2 Al; C to 2 Al", "CH3CCHCCH2*": "C to 1 Al (×2); C to 2 Al", "O*": "O to 3 Al"}, "along_the_path": {"before": {"eV_against_the_top_on_the_structures_mesh": -0.26, "parting_C4–O5_Å": 1.52, "bonded": "C to 1 Al (×2); C to 2 Al; O to 2 Al"}, "top": {"eV_against_the_top_on_the_structures_mesh": 0.0, "parting_C4–O5_Å": 1.97, "bonded": "C to 1 Al (×2); C to 2 Al; O to 2 Al"}, "after": {"eV_against_the_top_on_the_structures_mesh": -1.27, "parting_C4–O5_Å": 2.83, "bonded": "C to 1 Al (×3); O to 3 Al"}}, "at_the_top": {"bonds_to_the_slab_Å": {"C1–Al(s)": [2.1], "C4–Al(s)": [2.08, 2.44], "O5–Al(s)": [1.77, 1.78], "C8–Al(s)": [2.0]}, "own_bonds_Å": {"C1–C4": 1.45, "C4–C6": 1.47, "C6–C8": 1.36, "C8–C9": 1.5}, "bader_charge_e": -3.14, "bader_charges_e": {"C1": -0.49, "C4": -0.49, "O5": -1.5, "C6": -0.07, "C8": -0.61, "C9": 0.03}, "work_function_eV": {"clean": 4.06, "with_it": 4.07}, "largest_move_of_a_slab_atom_Å": 0.73, "wavenumbers_cm-1": "304i 59 136 148 171 194 234 253 284 334 411 473 510 575 665 762 787 852 914 981 1002 1081 1102 1176 1242 1352 1398 1408 1424 1528 2888 2933 2935 2949 2967 3022", "structure_Å": "C1 0.00 0.00 2.34; H2 -0.05 -1.09 2.28; H3 0.52 0.36 3.24; C4 -1.20 0.71 1.95; O5 -0.37 1.99 0.71; C6 -1.86 1.71 2.81; H7 -2.07 1.33 3.83; C8 -2.24 2.96 2.44; C9 -2.99 3.85 3.37; H10 -3.16 3.39 4.36; H11 -3.98 4.13 2.96; H12 -2.47 4.81 3.53; Al(s) 0.74 0.63 0.48; Al(s) -2.32 -0.03 0.37; Al(s) -1.65 3.21 0.55"}}, "run_times": ["a search for a fragment's poses with the learned potential PET-MAD (100 atoms): 940 s on 16 vCPUs (AMD EPYC).", "a search for a step's saddles with the learned potential PET-MAD (100 atoms): 432 s on 16 vCPUs (AMD EPYC).", "rev-vdW-DF2 search for a saddle and its ends in our DFT code, with the learned potential PET-MAD choosing the steps, 2 runs (100 atoms): 585 to 1,093 s each on 16 vCPUs (AMD EPYC).", "rev-vdW-DF2 relaxation of a slab in our DFT code (88 atoms): 45 s on 16 vCPUs (AMD EPYC).", "rev-vdW-DF2 single point on a slab in our DFT code, with a search for lower electronic states, 3 runs (88 to 100 atoms): 29 to 332 s each on 16 vCPUs (AMD EPYC).", "r²SCAN+rVV10 single point on a slab in our DFT code, with a search for lower electronic states, 2 runs (88 to 100 atoms): 112 to 229 s each on 16 vCPUs (AMD EPYC).", "optB88-vdW single point on a slab in our DFT code, with a search for lower electronic states, 2 runs (88 to 100 atoms): 32 to 67 s each on 16 vCPUs (AMD EPYC).", "RPBE single point on a slab in our DFT code, with a search for lower electronic states, 2 runs (88 to 100 atoms): 34 to 54 s each on 16 vCPUs (AMD EPYC).", "searches for saddles and their ends with a learned potential, and not DFT (100 atoms): 18 s on one shared H100.", "rev-vdW-DF2 force constants of an adsorbate by finite differences in our DFT code, 2 runs (100 atoms): 1,017 to 1,230 s each on 16 vCPUs (AMD EPYC)."]}